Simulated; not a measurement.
{"formula": "CaYMgAg", "space_group": "P4mm", "property": "electric field gradients and quadrupole couplings", "method": {"name": "r²SCAN", "program": "dft", "known_error": "In our tests on 74 crystals, 83 quadrupole couplings of various elements lay typically 10% from the measured ones, and within 25% four times in five, though small ones can be far off."}, "notes": ["The gradients are for atoms at rest. Vzz is the tensor's principal value of largest size. A coupling is the size of eQVzz/h, for the isotope's tabulated quadrupole moment Q (Stone, IAEA, INDC(NDS)-0833, 2021)."], "caution": "Some of these results are doubtful; see the notes after them.", "structure": {"cell": {"a": 3.725, "c": 7.73}, "sites": [["Ca", "1a", 0, 0, 0], ["Y", "1a", 0, 0, 0.4575], ["Mg", "1b", 0.5, 0.5, 0.717], ["Ag", "1b", 0.5, 0.5, 0.2496]], "relaxed_in": "r²SCAN", "starting_structure": "a calculated one from the Alexandria database"}, "values": {"sites": {"Ca": {"Vzz_1e21_V_per_m2": -0.49, "asymmetry": 0.0, "isotope": "43Ca", "quadrupole_coupling_size_MHz": 0.488, "highest_NQR_line_MHz": 0.105}, "Y": {"Vzz_1e21_V_per_m2": 2.13, "asymmetry": 0.0}, "Mg": {"Vzz_1e21_V_per_m2": 0.33, "asymmetry": 0.0, "Vzz_axis": "along c (towards a neighbouring Ag)", "isotope": "25Mg", "quadrupole_coupling_size_MHz": 1.58, "highest_NQR_line_MHz": 0.474}, "Ag": {"Vzz_1e21_V_per_m2": -2.97, "asymmetry": 0.0}}}, "ground_state": {"method": "r²SCAN", "program": "dft", "energy_above_hull_meV_per_atom": 28, "magnetic_order": "none"}, "notes_on_the_results": {"notes": ["At Ca, Y and Ag, a coarser mesh of k-points may change the gradient by up to a quarter, or by 0.04 × 10²¹ V/m² where it is small."]}, "run_times": {"this_property": ["r²SCAN single point with electric field gradients (4 atoms, 9,000 k-points): 27 s on 16 vCPUs (AMD EPYC).", "r²SCAN single point with electric field gradients (4 atoms, 3,584 k-points): 31 s on 4 vCPUs (AMD EPYC).", "Together these used 9.3 vCPU-minutes."]}}